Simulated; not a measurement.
{"formula": "Mn3Cr2Ti(PO4)6", "space_group": "P1", "property": "electric field gradients and quadrupole couplings", "method": {"name": "r²SCAN+U (U = 1.7 eV on Mn, 1 eV on Cr and 1.4 eV on Ti)", "program": "dft", "known_error": "In our tests on 74 crystals, none a known magnet or with a U, 83 quadrupole couplings lay typically 10% from the measured ones, but small ones can be far off, and in four salts with nearly degenerate d orbitals Fe's Mössbauer splittings were mostly 1.6 to 3 times too large."}, "notes": ["The gradients are for atoms at rest. Vzz is the tensor's principal value of largest size. A coupling is the size of eQVzz/h, for the isotope's tabulated quadrupole moment Q (Stone, IAEA, INDC(NDS)-0833, 2021). A site's number counts its element's sites in the structure's order.", "The gradients are those of the magnetic state, whose order, uneven filling of the orbitals or slight distortion can give a site a gradient or an asymmetry that the structure's symmetry forbids. Where it makes a site's atoms differ, the largest is given. An NQR line leaves out the hyperfine field of that order, which would split it.", "The remaining notes are on the crystal's structure and ground state.", "In our tests on oxides, the gap in r²SCAN with a U missed measured ones by 0.5 eV on average, and was about as often too wide as too narrow.", "r²SCAN+U can choose the wrong magnetic order, or give one to a crystal that really has none.", "With a U, an order of the d orbitals can distort a crystal far more than it really does."], "caution": "Some of these results are doubtful; see the notes after them.", "values": {"sites": {"Mn1": {"Vzz_1e21_V_per_m2": 4.72, "asymmetry": 0.1, "Vzz_axis": "at 72° to its shortest bond (to O)", "isotope": "55Mn", "quadrupole_coupling_size_MHz": 37.7, "highest_NQR_line_MHz": 11.3}, "Mn2": {"Vzz_1e21_V_per_m2": -7.68, "asymmetry": 0.54, "Vzz_axis": "towards a neighbouring O", "isotope": "55Mn", "quadrupole_coupling_size_MHz": 61.3, "highest_NQR_line_MHz": 17.5}, "Mn3": {"Vzz_1e21_V_per_m2": -7.02, "asymmetry": 0.59, "Vzz_axis": "towards a neighbouring O", "isotope": "55Mn", "quadrupole_coupling_size_MHz": 56.0, "highest_NQR_line_MHz": 15.9}, "Cr1": {"Vzz_1e21_V_per_m2": -2.08, "asymmetry": 0.69, "isotope": "53Cr", "quadrupole_coupling_size_MHz": 7.56, "highest_NQR_line_MHz": 4.07}, "Cr2": {"Vzz_1e21_V_per_m2": -1.92, "asymmetry": 0.39, "isotope": "53Cr", "quadrupole_coupling_size_MHz": 6.98, "highest_NQR_line_MHz": 3.57}, "Ti": {"Vzz_1e21_V_per_m2": 0.99, "asymmetry": 0.56, "isotope": "49Ti", "quadrupole_coupling_size_MHz": 5.93, "highest_NQR_line_MHz": 1.23}, "P1": {"Vzz_1e21_V_per_m2": -3.82, "asymmetry": 0.74}, "P2": {"Vzz_1e21_V_per_m2": -2.84, "asymmetry": 0.53}, "P3": {"Vzz_1e21_V_per_m2": -4.73, "asymmetry": 0.67}, "P4": {"Vzz_1e21_V_per_m2": -3.98, "asymmetry": 0.09}, "P5": {"Vzz_1e21_V_per_m2": -3.72, "asymmetry": 0.59}, "P6": {"Vzz_1e21_V_per_m2": 2.55, "asymmetry": 1.0}, "O1": {"Vzz_1e21_V_per_m2": 8.96, "asymmetry": 0.24, "isotope": "17O", "quadrupole_coupling_size_MHz": 5.55, "highest_NQR_line_MHz": 1.65}, "O2": {"Vzz_1e21_V_per_m2": 11.2, "asymmetry": 0.57, "isotope": "17O", "quadrupole_coupling_size_MHz": 6.94, "highest_NQR_line_MHz": 1.97}, "O3": {"Vzz_1e21_V_per_m2": 11.5, "asymmetry": 0.42, "isotope": "17O", "quadrupole_coupling_size_MHz": 7.14, "highest_NQR_line_MHz": 2.07}, "O4": {"Vzz_1e21_V_per_m2": 11.3, "asymmetry": 0.14, "isotope": "17O", "quadrupole_coupling_size_MHz": 6.98, "highest_NQR_line_MHz": 2.09}, "O5": {"Vzz_1e21_V_per_m2": 8.49, "asymmetry": 0.29, "isotope": "17O", "quadrupole_coupling_size_MHz": 5.26, "highest_NQR_line_MHz": 1.55}, "O6": {"Vzz_1e21_V_per_m2": 10.3, "asymmetry": 0.8, "isotope": "17O", "quadrupole_coupling_size_MHz": 6.36, "highest_NQR_line_MHz": 1.74}, "O7": {"Vzz_1e21_V_per_m2": -10.6, "asymmetry": 0.95, "isotope": "17O", "quadrupole_coupling_size_MHz": 6.54, "highest_NQR_line_MHz": 1.74}, "O8": {"Vzz_1e21_V_per_m2": 9.71, "asymmetry": 0.08, "isotope": "17O", "quadrupole_coupling_size_MHz": 6.01, "highest_NQR_line_MHz": 1.8}, "O9": {"Vzz_1e21_V_per_m2": 9.82, "asymmetry": 0.02, "isotope": "17O", "quadrupole_coupling_size_MHz": 6.08, "highest_NQR_line_MHz": 1.82}, "O10": {"Vzz_1e21_V_per_m2": 10.1, "asymmetry": 0.81, "isotope": "17O", "quadrupole_coupling_size_MHz": 6.23, "highest_NQR_line_MHz": 1.7}, "O11": {"Vzz_1e21_V_per_m2": -11.0, "asymmetry": 0.76, "isotope": "17O", "quadrupole_coupling_size_MHz": 6.82, "highest_NQR_line_MHz": 1.88}, "O12": {"Vzz_1e21_V_per_m2": 11.1, "asymmetry": 0.27, "isotope": "17O", "quadrupole_coupling_size_MHz": 6.9, "highest_NQR_line_MHz": 2.04}, "O13": {"Vzz_1e21_V_per_m2": 9.59, "asymmetry": 0.03, "isotope": "17O", "quadrupole_coupling_size_MHz": 5.93, "highest_NQR_line_MHz": 1.78}, "O14": {"Vzz_1e21_V_per_m2": 10.2, "asymmetry": 0.83, "isotope": "17O", "quadrupole_coupling_size_MHz": 6.32, "highest_NQR_line_MHz": 1.72}, "O15": {"Vzz_1e21_V_per_m2": -10.9, "asymmetry": 0.76, "isotope": "17O", "quadrupole_coupling_size_MHz": 6.72, "highest_NQR_line_MHz": 1.85}, "O16": {"Vzz_1e21_V_per_m2": 9.72, "asymmetry": 0.21, "isotope": "17O", "quadrupole_coupling_size_MHz": 6.02, "highest_NQR_line_MHz": 1.79}, "O17": {"Vzz_1e21_V_per_m2": 11.4, "asymmetry": 0.41, "isotope": "17O", "quadrupole_coupling_size_MHz": 7.07, "highest_NQR_line_MHz": 2.06}, "O18": {"Vzz_1e21_V_per_m2": 9.5, "asymmetry": 0.06, "isotope": "17O", "quadrupole_coupling_size_MHz": 5.88, "highest_NQR_line_MHz": 1.76}, "O19": {"Vzz_1e21_V_per_m2": 11.0, "asymmetry": 0.51, "isotope": "17O", "quadrupole_coupling_size_MHz": 6.83, "highest_NQR_line_MHz": 1.96}, "O20": {"Vzz_1e21_V_per_m2": 8.9, "asymmetry": 0.18, "isotope": "17O", "quadrupole_coupling_size_MHz": 5.51, "highest_NQR_line_MHz": 1.64}, "O21": {"Vzz_1e21_V_per_m2": 11.8, "asymmetry": 0.2, "isotope": "17O", "quadrupole_coupling_size_MHz": 7.32, "highest_NQR_line_MHz": 2.18}, "O22": {"Vzz_1e21_V_per_m2": 11.5, "asymmetry": 0.38, "isotope": "17O", "quadrupole_coupling_size_MHz": 7.1, "highest_NQR_line_MHz": 2.07}, "O23": {"Vzz_1e21_V_per_m2": -10.2, "asymmetry": 0.99, "isotope": "17O", "quadrupole_coupling_size_MHz": 6.34, "highest_NQR_line_MHz": 1.68}, "O24": {"Vzz_1e21_V_per_m2": 11.8, "asymmetry": 0.16, "isotope": "17O", "quadrupole_coupling_size_MHz": 7.31, "highest_NQR_line_MHz": 2.18}}}, "structure": {"cell": {"a": 8.261, "b": 8.263, "c": 8.389, "alpha": 62.34, "beta": 62.18, "gamma": 62.42}, "sites": [["Mn", "1a", 0, 0, 0], ["Mn", "1a", 0.2067, 0.2034, 0.2058], ["Mn", "1a", 0.7016, 0.7142, 0.7076], ["Cr", "1a", 0.3495, 0.3555, 0.352], ["Cr", "1a", 0.852, 0.8526, 0.8514], ["Ti", "1a", 0.501, 0.4996, 0.498], ["P", "1a", 0.0972, 0.7978, 0.4039], ["P", "1a", 0.3035, 0.5988, 0.9029], ["P", "1a", 0.4017, 0.0998, 0.7896], ["P", "1a", 0.5982, 0.9086, 0.2976], ["P", "1a", 0.8027, 0.4043, 0.102], ["P", "1a", 0.8998, 0.3112, 0.6035], ["O", "1a", 0.0316, 0.8171, 0.2566], ["O", "1a", 0.1038, 0.2983, 0.4565], ["O", "1a", 0.1038, 0.7472, 0.901], ["O", "1a", 0.1685, 0.9585, 0.3577], ["O", "1a", 0.2565, 0.0301, 0.8055], ["O", "1a", 0.2582, 0.5931, 0.4289], ["O", "1a", 0.282, 0.4448, 0.1052], ["O", "1a", 0.3553, 0.1704, 0.9458], ["O", "1a", 0.3719, 0.5161, 0.7429], ["O", "1a", 0.4309, 0.2586, 0.5861], ["O", "1a", 0.4356, 0.1107, 0.2799], ["O", "1a", 0.4584, 0.6696, 0.8713], ["O", "1a", 0.5146, 0.7466, 0.3653], ["O", "1a", 0.5962, 0.4275, 0.2593], ["O", "1a", 0.6083, 0.9429, 0.7798], ["O", "1a", 0.6676, 0.8825, 0.446], ["O", "1a", 0.7429, 0.9094, 0.0981], ["O", "1a", 0.7471, 0.3739, 0.5114], ["O", "1a", 0.7937, 0.6093, 0.9581], ["O", "1a", 0.8248, 0.2603, 0.0282], ["O", "1a", 0.8467, 0.4693, 0.6798], ["O", "1a", 0.8971, 0.1109, 0.7469], ["O", "1a", 0.9453, 0.7843, 0.6082], ["O", "1a", 0.9621, 0.3452, 0.1804]], "relaxed_in": "r²SCAN+U (U = 1.7 eV on Mn, 1 eV on Cr and 1.4 eV on Ti)", "starting_structure": "a calculated one from the Materials Project"}, "ground_state": {"method": "r²SCAN+U", "program": "dft", "energy_above_hull_meV_per_atom": 89, "magnetic_order": "ferrimagnetic", "kind_of_order_is_decided_in_this_method": false}, "notes_on_the_results": {"notes": ["By Löwdin's projections, Mn1's d orbitals hold 5.20 electrons, and dxy + dx²−y² − (dxz + dyz)/2 − dz² is +0.02, with z along the axis of Vzz; Mn2's d orbitals hold 4.94 electrons, and dxy + dx²−y² − (dxz + dyz)/2 − dz² is −0.45, with z along the axis of Vzz; Mn3's d orbitals hold 4.95 electrons, and dxy + dx²−y² − (dxz + dyz)/2 − dz² is −0.42, with z along the axis of Vzz. These counts move charge from anions to cations, so they compare only between sites with like neighbours, and to about 0.03 electron. A positive imbalance makes Vzz more positive, but uneven p orbitals, which aren't counted, often outweigh it.", "Where the asymmetry is near 1, Vzz's sign and axis say little.", "The remaining notes are on the crystal's structure and ground state.", "The crystal's relaxation began in space group R3 with 36 atoms in the primitive cell, and didn't keep that symmetry.", "The magnetic order is undecided, since the lowest states are too close to rank with confidence.", "The gap depends on the order: in r²SCAN+U and on the same k-points, another state, with opposed spins and no net moment, has a gap that is 0.08 eV wider.", "The electrons with a U may settle in several states, and this is the lowest that a search found in this cell."]}, "run_times": {"this_property": ["r²SCAN+U single point with electric field gradients (36 atoms, 6×6×6 k-mesh, spin-polarised): 6.3 min on 16 vCPUs (AMD EPYC).", "r²SCAN+U single point (36 atoms, 6×6×6 k-mesh, spin-polarised): 8.1 min on 16 vCPUs (AMD EPYC).", "Together these used 3.9 vCPU-hours."]}}